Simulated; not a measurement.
{"title": "The residual resistivity of TiSi (FeB type) with O between the sites, 12.0 for each 100 of all its sites", "composition, at.%": {"Ti": 44.7, "Si": 44.7, "O": 10.7}, "the perfect crystal": "TiSi (FeB type), Pnma (62)", "series": ["The residual resistivity of TiSi (FeB type) with O between the sites", "The residual resistivity of TiSi (FeB type) with defects, about 12 for each 100 of all the crystal's sites", "The residual resistivity of conductors with O between the sites, about 12 for each 100 of all the crystal's sites"], "method": "The Kubo–Greenwood formula, summed by our own script on the levels and velocities of plane-wave PAW DFT in VASP 6.6.1, in r²SCAN, PBEsol and LDA, all on structures that PBEsol relaxed at 520 eV on 2×2×2 k-points. Each method has one self-consistent run on each cell, on 8 other inequivalent k-points, at 400 eV, with a Gaussian smearing of 0.1 eV and the PBE PAW datasets O, Si and Ti_pv. The runs have no spin, and no moments were tried. A periodic cell conducts perfectly by itself, so each one's conductivity, as a mean over directions, was summed with an added scattering rate η of 0.1 to 0.5 eV (a Lorentzian's half width), and fitted to 1/(ρ + aη) + cη. The result is the cells' mean ρ, and the extrapolation is our own. The atoms are at rest, so it leaves out phonons, as well as grain boundaries, surfaces, spin–orbit coupling and localisation beyond the cell.", "structures found by": "Three supercells of different shapes each had 96 Ti and 96 Si sites. In each, 23 O atoms were put at random, but at least 2.45 Å apart, on images of one place. That place is the lowest that the learned potential PET-MAD found for a lone one, by relaxing it from 8 holes and points between neighbours. Each cell was shaken and relaxed on PET-MAD, and PBEsol then relaxed its atoms and its cell. The disorder is frozen in, and wasn't annealed. We didn't calculate whether the crystal would hold so much, or would hold it in this form, so a real film may instead have other defects, clusters or a second phase.", "our tests": "We compared about 680 of our results with about 3 defects for each 100 sites, in PBEsol, with the dilute limit by another method and program, which they needn't match exactly. In hosts with ample carriers, about 530 defects with no spin gave a median of 0.99 times that limit, with four fifths between 0.78 and 1.22 times, and all between 0.3 and 2.5. Another 70 weak scatterers, whose limit is under 5 µΩ·cm, gave 0.8 to 2.3 times, and 34 that were run with spin 0.2 to 1.9. In semimetals and other hosts with few carriers, 46 gave 0.1 to 3.3 times. That leaves out the cases that we call unresolved and ten whose guests lay in another place, and no larger amount was compared. The functionals share these errors, so their spread is no bound on them.", "lab check": "This method narrowly passed its lab check on crystals. r²SCAN (or PBEsol, for three with moments) was off by a factor of 1.32 on average, where our limit for passing is 1.35, against the measured residual resistivities of 21 crystals with 2 to 26% of vacancies or solutes. It gave 0.6 to 1.3 times the measured value, but 3.5 times for one nitride whose perfect crystal is unstable. It put in the right order all ten pairs that differ only in amount, and whose measured values differ by over 20%. None had interstitials or exchanged atoms, and none was of NiAl, TiN, Ru, Mo, Rh or Ir.", "doubts": ["The perfect crystal should give zero, but gives 36 µΩ·cm in r²SCAN, 36 µΩ·cm in PBEsol and 36 µΩ·cm in LDA, as the fit can take low transitions between a crystal's own bands for scattering. This value may be too high by about as much.", "Some of these results are doubtful; see the notes after them."], "results": {"r²SCAN": {"the residual resistivity, in µΩ·cm": 209, "the same from each cell alone, µΩ·cm": [225, 198, 204], "the same from η of 0.2 to 0.6 eV, µΩ·cm": 217, "the same for the perfect crystal, which should give zero, µΩ·cm": 35.6, "states at the Fermi level, per eV and atom": 0.38, "the perfect crystal's states there": 0.24}, "PBEsol": {"the residual resistivity, in µΩ·cm": 209, "the same from each cell alone, µΩ·cm": [224, 199, 204], "the same from η of 0.2 to 0.6 eV, µΩ·cm": 216, "the same for the perfect crystal, which should give zero, µΩ·cm": 35.9, "states at the Fermi level, per eV and atom": 0.41, "the perfect crystal's states there": 0.27}, "LDA": {"the residual resistivity, in µΩ·cm": 210, "the same from each cell alone, µΩ·cm": [224, 199, 205], "the same from η of 0.2 to 0.6 eV, µΩ·cm": 217, "the same for the perfect crystal, which should give zero, µΩ·cm": 36.3, "states at the Fermi level, per eV and atom": 0.42, "the perfect crystal's states there": 0.28}}, "the methods' range, as % of their mean": 0, "the resistivity over the number of defects for each 100 of all the sites, µΩ·cm": {"r²SCAN": 17, "PBEsol": 17, "LDA": 18}, "each element's rough share of the states at the Fermi level within the atoms' spheres, in r²SCAN, %": {"Ti": 90, "Si": 7, "O": 3}, "the relaxed cells, in PBEsol": {"density, g/cm³": 4.22, "the perfect crystal's density, g/cm³": 4.34, "swelling over the perfect crystal with as many sites, % by volume (unsure by 0.5 points or more)": 8.1, "a guest's mean number of host atoms within 1.25 times its distance from the second nearest": {"Si": 1.0, "Ti": 3.0}, "the largest principal strain of any cell against the perfect crystal, at equal volumes, % (unsure by up to 2 points)": 5.3, "rms move of the atoms from their sites, Å": 0.19, "shortest and typical distance from an atom of the first element to the nearest of the second, Å": {"O–O": [2.45, 3.34], "O–Si": [1.67, 1.71], "O–Ti": [1.94, 1.98], "Si–Si": [2.24, 2.42], "Si–Ti": [2.45, 2.55], "Ti–Ti": [2.96, 3.16]}}, "the first cell": {"vectors, Å": [[-12.767, -0.02, 0.002], [-0.021, -15.621, 0.107], [-0.002, -0.113, 15.121]], "atoms, Å": [["O", -3.69, -5.92, 6.83], ["O", -10.06, -11.8, 1.82], ["O", -2.75, -7.88, 3.32], ["O", -5.86, -0.22, 9.34], ["O", -9.17, -0.19, 3.2], ["O", -10.06, -9.89, 11.83], ["O", -0.71, -11.76, 6.09], ["O", -5.83, -15.63, 4.32], ["O", -3.54, -2.07, 11.83], ["O", -3.69, -13.8, 1.74], ["O", -10.14, -1.95, 1.69], ["O", -6.89, -7.68, 0.81], ["O", -0.39, -7.81, 0.8], ["O", -9.11, -5.92, 3.28], ["O", -0.86, -2.12, 11.02], ["O", -10.03, -3.96, 6.79], ["O", -5.99, -4.03, 4.35], ["O", -0.5, -7.84, 10.95], ["O", -9.12, -7.84, 8.46], ["O", -2.54, -11.86, 8.34], ["O", -6.06, -5.95, 9.41], ["O", -5.85, -0.15, 14.29], ["O", -6.93, -11.69, 5.85], ["Si", -2.8, -10.84, 4.31], ["Si", -3.56, -8.82, 0.64], ["Si", -0.18, -9.07, 1.91], ["Si", -6.17, -10.88, 3.21], ["Si", -2.9, -10.65, 9.5], ["Si", -3.54, -8.84, 5.82], ["Si", -0.18, -8.82, 6.87], ["Si", -6.04, -10.82, 8.35], ["Si", -2.93, -10.76, 14.32], ["Si", -3.43, -8.83, 10.94], ["Si", -0.27, -9.12, 12.04], ["Si", -6.1, -10.74, 13.31], ["Si", -3.08, -6.63, 4.4], ["Si", -3.35, -4.9, 0.86], ["Si", -0.36, -4.86, 1.9], ["Si", -5.83, -6.95, 3.36], ["Si", -2.98, -6.95, 9.43], ["Si", -3.29, -4.6, 5.81], ["Si", -0.4, -4.95, 6.9], ["Si", -6.25, -7.19, 8.24], ["Si", -2.92, -6.91, 14.38], ["Si", -3.49, -5.04, 10.85], ["Si", -0.17, -4.97, 11.91], ["Si", -6.2, -6.9, 13.31], ["Si", -2.77, -2.84, 4.3], ["Si", -3.54, -1.06, 0.8], ["Si", -0.2, -1.04, 1.86], ["Si", -6.29, -2.83, 3.18], ["Si", -3.0, -3.12, 9.24], ["Si", -3.41, -1.06, 5.84], ["Si", -0.18, -1.04, 6.86], ["Si", -5.98, -2.99, 8.34], ["Si", -2.9, -3.08, 14.53], ["Si", -3.3, -0.74, 10.8], ["Si", -0.42, -0.83, 12.06], ["Si", -6.07, -3.1, 13.43], ["Si", -2.96, -14.78, 4.47], ["Si", -3.4, -12.51, 0.63], ["Si", -0.41, -12.82, 1.95], ["Si", -6.24, -14.4, 3.21], ["Si", -2.94, -14.58, 9.4], ["Si", -3.48, -12.83, 5.78], ["Si", -0.23, -13.06, 7.08], ["Si", -6.23, -14.64, 8.35], ["Si", -2.91, -14.74, 14.38], ["Si", -3.56, -12.69, 10.89], ["Si", -0.23, -12.76, 12.01], ["Si", -6.19, -14.49, 13.31], ["Si", -9.4, -10.79, 4.41], ["Si", -10.11, -8.8, 0.76], ["Si", -6.54, -8.96, 1.89], ["Si", -12.73, -10.9, 3.42], ["Si", -9.35, -10.95, 9.35], ["Si", -9.96, -9.01, 5.84], ["Si", -6.61, -9.01, 6.72], ["Si", -12.49, -10.84, 8.56], ["Si", -9.4, -10.85, 14.46], ["Si", -9.83, -8.59, 10.77], ["Si", -6.86, -8.84, 11.84], ["Si", -12.52, -10.96, 13.56], ["Si", -9.46, -7.26, 4.32], ["Si", -9.75, -4.88, 0.72], ["Si", -6.71, -4.93, 1.77], ["Si", -12.36, -6.84, 3.31], ["Si", -9.29, -6.45, 9.45], ["Si", -9.81, -5.27, 5.76], ["Si", -6.86, -4.99, 6.91], ["Si", -12.37, -6.88, 8.25], ["Si", -9.37, -6.92, 14.37], ["Si", -9.94, -4.75, 10.99], ["Si", -6.63, -4.89, 11.96], ["Si", -12.45, -6.85, 13.37], ["Si", -9.02, -3.06, 4.41], ["Si", -9.85, -0.8, 0.45], ["Si", -6.54, -1.01, 1.67], ["Si", -12.68, -3.03, 3.41], ["Si", -9.42, -2.91, 9.53], ["Si", -9.86, -1.07, 5.89], ["Si", -6.66, -1.08, 6.82], ["Si", -12.6, -2.96, 8.33], ["Si", -9.36, -3.05, 14.32], ["Si", -9.86, -1.0, 10.86], ["Si", -6.66, -1.1, 11.89], ["Si", -12.5, -3.02, 13.51], ["Si", -9.46, -14.54, 4.45], ["Si", -9.72, -12.98, 0.66], ["Si", -6.89, -12.6, 1.69], ["Si", -12.36, -14.77, 3.36], ["Si", -9.21, -14.74, 9.41], ["Si", -9.99, -12.75, 5.93], ["Si", -6.65, -12.91, 6.96], ["Si", -12.44, -14.85, 8.51], ["Si", -9.05, -14.78, 14.26], ["Si", -9.84, -12.88, 10.88], ["Si", -6.56, -12.68, 11.8], ["Si", -12.49, -14.67, 13.51], ["Ti", -2.08, -10.73, 1.8], ["Ti", -4.31, -9.11, 3.14], ["Ti", -1.13, -8.65, 4.32], ["Ti", -5.29, -10.82, 0.67], ["Ti", -2.05, -10.54, 6.91], ["Ti", -4.35, -8.88, 8.3], ["Ti", -1.13, -8.76, 9.35], ["Ti", -5.15, -10.81, 5.64], ["Ti", -2.05, -10.92, 11.93], ["Ti", -4.39, -8.79, 13.28], ["Ti", -1.2, -8.82, 14.36], ["Ti", -5.24, -10.67, 10.76], ["Ti", -1.95, -6.99, 1.75], ["Ti", -4.32, -4.67, 3.36], ["Ti", -1.15, -4.99, 4.44], ["Ti", -5.17, -6.67, 0.64], ["Ti", -2.06, -7.09, 6.93], ["Ti", -4.55, -5.13, 8.41], ["Ti", -1.17, -5.02, 9.44], ["Ti", -5.24, -6.9, 5.91], ["Ti", -2.01, -6.83, 11.94], ["Ti", -4.32, -5.05, 13.38], ["Ti", -1.11, -4.95, 14.49], ["Ti", -5.25, -6.98, 10.89], ["Ti", -2.05, -2.87, 1.87], ["Ti", -4.38, -1.11, 3.28], ["Ti", -1.07, -0.91, 4.42], ["Ti", -5.23, -3.11, 0.78], ["Ti", -1.99, -2.81, 6.92], ["Ti", -4.22, -0.98, 8.38], ["Ti", -1.18, -0.96, 9.4], ["Ti", -5.19, -2.97, 5.82], ["Ti", -2.06, -3.36, 12.08], ["Ti", -4.32, -1.14, 13.42], ["Ti", -1.12, -1.04, 14.55], ["Ti", -5.12, -2.96, 10.9], ["Ti", -2.05, -14.88, 2.05], ["Ti", -4.33, -12.67, 3.24], ["Ti", -1.13, -12.96, 4.51], ["Ti", -5.31, -14.47, 0.8], ["Ti", -2.04, -14.84, 6.99], ["Ti", -4.36, -12.79, 8.23], ["Ti", -1.1, -12.84, 9.51], ["Ti", -5.18, -14.83, 5.99], ["Ti", -2.06, -14.49, 12.0], ["Ti", -4.32, -12.74, 13.35], ["Ti", -1.16, -12.83, 14.57], ["Ti", -5.2, -14.72, 10.94], ["Ti", -8.51, -10.56, 1.9], ["Ti", -10.86, -9.03, 3.31], ["Ti", -7.51, -8.87, 4.28], ["Ti", -11.66, -11.02, 0.89], ["Ti", -8.51, -10.92, 6.91], ["Ti", -10.68, -9.05, 8.29], ["Ti", -7.66, -9.05, 9.3], ["Ti", -11.74, -10.84, 5.83], ["Ti", -8.45, -11.01, 11.97], ["Ti", -10.85, -8.89, 13.35], ["Ti", -7.63, -8.93, 14.45], ["Ti", -11.55, -10.95, 10.97], ["Ti", -8.5, -7.07, 1.78], ["Ti", -10.73, -4.74, 3.29], ["Ti", -7.55, -5.28, 4.4], ["Ti", -11.63, -6.58, 0.69], ["Ti", -8.4, -7.18, 6.74], ["Ti", -10.84, -4.72, 8.41], ["Ti", -7.54, -4.64, 9.54], ["Ti", -11.67, -6.92, 5.73], ["Ti", -8.49, -6.7, 11.92], ["Ti", -10.72, -4.94, 13.38], ["Ti", -7.54, -4.91, 14.46], ["Ti", -11.58, -6.77, 10.73], ["Ti", -8.42, -2.94, 1.82], ["Ti", -10.8, -1.39, 3.43], ["Ti", -7.58, -0.88, 4.27], ["Ti", -11.63, -3.06, 0.85], ["Ti", -8.43, -2.84, 7.12], ["Ti", -10.69, -1.05, 8.33], ["Ti", -7.56, -1.25, 9.47], ["Ti", -11.64, -3.09, 5.84], ["Ti", -8.43, -2.97, 11.97], ["Ti", -10.78, -1.05, 13.24], ["Ti", -7.54, -1.28, 14.46], ["Ti", -11.76, -2.91, 10.84], ["Ti", -8.34, -14.8, 1.8], ["Ti", -10.88, -12.65, 3.39], ["Ti", -7.71, -12.66, 4.33], ["Ti", -11.67, -14.63, 0.76], ["Ti", -8.47, -14.75, 6.94], ["Ti", -10.78, -12.83, 8.36], ["Ti", -7.52, -12.66, 9.4], ["Ti", -11.61, -14.81, 5.86], ["Ti", -8.34, -14.69, 11.9], ["Ti", -10.65, -12.87, 13.39], ["Ti", -7.55, -12.59, 14.35], ["Ti", -11.64, -14.73, 10.94]]}, "notes_on_the_results": {"doubts": ["The perfect crystal has few or slow carriers, which so few k-points sample poorly, so with few or weak defects the value may be off severalfold.", "A cell changed its shape by 5%, which a film's surroundings might not allow."]}, "run_times": ["relaxations with the learned potential PET-MAD, and not DFT, 5 runs (57 to 215 atoms): 41 to 199 s each on 4 vCPUs (AMD EPYC, Intel Xeon).", "PBEsol relaxation, in VASP, 5 runs (192 to 215 atoms): 1,338 to 12,183 s each on 32 vCPUs (AMD EPYC).", "r²SCAN single point with optical matrix elements, in VASP, 6 runs (192 to 215 atoms): 2,286 to 4,734 s each on 32 vCPUs (AMD EPYC, Intel Xeon).", "PBEsol single point with optical matrix elements, in VASP, 6 runs (192 to 215 atoms): 1,099 to 3,950 s each on 32 vCPUs (AMD EPYC).", "LDA single point with optical matrix elements, in VASP, 6 runs (192 to 215 atoms): 1,173 to 3,822 s each on 32 vCPUs (AMD EPYC, Intel Xeon)."]}